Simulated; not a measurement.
{"formula": "Ba3Au3In", "space_group": "C2/m", "property": "electric field gradients and quadrupole couplings", "method": {"name": "r²SCAN", "program": "dft", "known_error": "These runs use's own PAW data, which differ from the ground state's."}, "notes": ["The gradients are for atoms at rest. Vzz is the tensor's principal value of largest size. A coupling is the size of eQVzz/h, for the isotope's tabulated quadrupole moment Q (Stone, IAEA, INDC(NDS)-0833, 2021). A site's number counts its element's sites in the structure's order.", "Spin–orbit coupling is left out, which can move the gradients at and beside Au and In. In our tests it moved some heavy elements' by next to nothing, and Bi's in Bi₂Se₃ by over half."], "caution": "Some of these results are doubtful; see the notes after them.", "values": {"sites": {"Ba1": {"Vzz_1e21_V_per_m2": -5.15, "asymmetry": 0.66, "isotope": "137Ba", "quadrupole_coupling_size_MHz": 29.4, "highest_NQR_line_MHz": 15.7}, "Ba2": {"Vzz_1e21_V_per_m2": 4.13, "asymmetry": 0.8, "isotope": "137Ba", "quadrupole_coupling_size_MHz": 23.6, "highest_NQR_line_MHz": 13.0}, "Ba3": {"Vzz_1e21_V_per_m2": -4.63, "asymmetry": 0.71, "isotope": "137Ba", "quadrupole_coupling_size_MHz": 26.4, "highest_NQR_line_MHz": 14.3}, "Au1": {"Vzz_1e21_V_per_m2": 12.9, "asymmetry": 0.62, "Vzz_axis": "at 81° to its shortest bond (to In)", "isotope": "197Au", "quadrupole_coupling_size_MHz": 170, "highest_NQR_line_MHz": 90.3}, "Au2": {"Vzz_1e21_V_per_m2": 11.2, "asymmetry": 0.32, "Vzz_axis": "along b", "isotope": "197Au", "quadrupole_coupling_size_MHz": 149, "highest_NQR_line_MHz": 75.6}, "Au3": {"Vzz_1e21_V_per_m2": 15.9, "asymmetry": 0.42, "Vzz_axis": "along b", "isotope": "197Au", "quadrupole_coupling_size_MHz": 210, "highest_NQR_line_MHz": 108}, "In": {"Vzz_1e21_V_per_m2": -6.41, "asymmetry": 0.49, "isotope": "115In", "quadrupole_coupling_size_MHz": 120, "highest_NQR_line_MHz": 19.5}}}, "structure": {"cell": {"a": 12.742, "b": 4.588, "c": 16.439, "beta": 108.84}, "sites": [["Ba", "4i", 0.0174, 0, 0.379], ["Ba", "4i", 0.104, 0, 0.9249], ["Ba", "4i", 0.2317, 0, 0.2341], ["Au", "4i", 0.376, 0, 0.4613], ["Au", "4i", 0.3904, 0, 0.9215], ["Au", "4i", 0.4832, 0, 0.7735], ["In", "4i", 0.2543, 0, 0.5833]], "relaxed_in": "r²SCAN", "starting_structure": "a calculated one from the Alexandria database"}, "ground_state": {"method": "r²SCAN", "program": "dft", "energy_above_hull_meV_per_atom": 37, "magnetic_order": "none"}, "notes_on_the_results": {"notes": ["By Löwdin's projections in the DFT code, Au1's d orbitals hold 9.66 electrons, and dxy + dx²−y² − (dxz + dyz)/2 − dz² is −0.01, with z along the axis of Vzz; Au2's d orbitals hold 9.73 electrons, and dxy + dx²−y² − (dxz + dyz)/2 − dz² is 0.00, with z along the axis of Vzz; Au3's d orbitals hold 9.72 electrons, and dxy + dx²−y² − (dxz + dyz)/2 − dz² is +0.01, with z along the axis of Vzz. These counts move charge from anions to cations, so they compare only between sites with like neighbours, and to about 0.03 electron. A positive imbalance makes Vzz more positive, but uneven p orbitals, which aren't counted, often outweigh it.", "The gradient at Au1, Au2 and Au3 is less sure than the known error says. Those of linear gold(I) were 11 to 38% too small, and those of square-planar gold(III) up to 1.9 mm/s off, most of all where the measured one is near zero.", "At Ba1, Ba2, Ba3 and In, a coarser mesh of k-points may change the gradient by up to a quarter, or by 0.04 × 10²¹ V/m² where it is small.", "The remaining notes are on the crystal's structure and ground state.", "Another structure of this formula, one built by analogy with a form of Ca₃Au₃In, in space group Pnma, lies 18 meV per atom below the crystal."]}, "run_times": {"this_property": ["r²SCAN single point with electric field gradients (14 atoms, 432 k-points): 76 s on 16 vCPUs (Intel Xeon).", "r²SCAN single point with electric field gradients on a coarser k-mesh as a check (14 atoms, 216 k-points): 50 s on 4 vCPUs (Intel Xeon).", "r²SCAN single point (14 atoms, 216 k-points): 50 s on 16 vCPUs (Intel Xeon).", "Together these used 37 vCPU-minutes."]}}